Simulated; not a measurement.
{"formula": "Sr2ZnBiSb", "space_group": "Cmc2_1", "property": "Mössbauer parameters", "of": {"nucleus": "121Sb"}, "method": {"name": "r²SCAN+rVV10", "program": "dft", "known_error": "In our tests its isomer shifts missed 16 measured ones by 0.5 mm/s on average, and its quadrupole couplings missed 83 measured ones of various elements, three of them Sb's, by 10% in the median."}, "notes": ["The parameters are for atoms at rest. Velocities are for the γ ray of 37.13 keV. The coupling is eQVzz, for the ground level's tabulated quadrupole moment Q of −543 mb (Stone, IAEA, INDC(NDS)-0833, 2021).", "The isomer shift is against InSb, from the density at the nucleus by a straight line that is fitted to the measured shifts of 16 sites. In our tests that line put InSb itself at +0.47 mm/s, and not at zero. How well it ranks similar crystals hasn't been tested.", "Spin–orbit coupling is left out, which can move the gradients at and beside Bi and Sb. In our tests it moved some heavy elements' by next to nothing, and Bi's in Bi₂Se₃ by over half.", "Where the asymmetry is near 1, the signs and Vzz's axis say little.", "The remaining notes are on the crystal's structure and ground state.", "The ground state's two gaps alone don't show whether spin–orbit coupling has inverted the bands.", "Without spin–orbit coupling, the gap in r²SCAN+rVV10 of a compound of Pb, Bi or Po can be far wider than the real one, as it is in PbTe and Bi₂Te₃.", "With spin–orbit coupling a gap in r²SCAN+rVV10 is usually too narrow, unless the bands are inverted, so it needn't be nearer the real one than the gap without."], "structure": {"cell": {"a": 4.716, "b": 17.783, "c": 7.715}, "sites": [["Sr", "4a", 0, 0.0222, 0], ["Sr", "4a", 0, 0.2033, 0.3019], ["Zn", "4a", 0, 0.4126, 0.151], ["Bi", "4a", 0, 0.1661, 0.7372], ["Sb", "4a", 0, 0.4344, 0.7861]], "relaxed_in": "r²SCAN+rVV10", "starting_structure": "a calculated one from the Open Quantum Materials Database"}, "values": {"sites": {"Sb": {"isomer_shift_mm_per_s": 1.06, "quadrupole_coupling_mm_per_s": 7.84, "Vzz_1e21_V_per_m2": 17.9, "asymmetry": 0.99}}}, "ground_state": {"method": "r²SCAN+rVV10", "program": "dft", "energy_above_hull_meV_per_atom": 21, "magnetic_order": "none"}, "notes_on_the_results": {"notes": ["At Sb the asymmetry is so near 1 that the quadrupole coupling and Vzz have no sign.", "By Löwdin's projections, Sb's valence shell holds 1.51 s and 4.09 p electrons, of which the p orbital along the axis of Vzz holds 1.31 electrons, and the two across it 1.39 each on average. These counts move charge from anions to cations, so they compare only between sites with like neighbours, and to about 0.03 electron. In our tests an imbalance of under 0.2 electron followed the gradient poorly. In a few test crystals an s electron was worth about −19 mm/s of shift, and a p electron +1."]}, "run_times": {"this_property": ["r²SCAN+rVV10 single point with electric field gradients (10 atoms, 144 k-points): 36 s on 4 vCPUs (AMD EPYC).", "r²SCAN+rVV10 single point (10 atoms, 144 k-points): 47 s on 4 vCPUs (AMD EPYC).", "Together these used 5.5 vCPU-minutes."]}}